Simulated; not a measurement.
{"formula": "Cs2NaPuBr5", "space_group": "Cmc2_1", "property": "magnetic ground state among collinear orders", "method": {"name": "r²SCAN+U (U = 1 eV on Pu)", "program": "dft", "known_error": "Our tests don't give its error for the magnetic order of a compound of Np or Pu, and it can choose the wrong order, or give one to a crystal that really has none."}, "notes": ["The moments are spins alone, and a site's is that within a sphere whose radius is about 0.4 of its atom's shortest bond.", "The values with spin–orbit coupling rest on a further run, with no atom moved and the spins started along c. All the others leave it out. A small change in an actinide's spin doesn't show that the coupling matters little.", "In our tests, r²SCAN+U put plutonium's dihalides, Pu₂Cl₅ and Pu₂Br₅ 40 to 110 meV per atom below mixtures of the metal and the trihalide. That is doubtful, since a study of the phase diagram of Pu and PuCl₃ found no lower chloride (Los Alamos report LADC-5728).", "The moments on plutonium are the spins alone, without the orbital moment, which opposes the spin and is usually as large or larger. The real moments on plutonium, and their order, may be quite different, or they may vanish. With five 5f electrons plutonium's real moment is about 1 μB at most, and with six it is zero, so a larger spin here doesn't mean a larger real moment.", "The ground state's two gaps alone don't show whether spin–orbit coupling has inverted the bands.", "With spin–orbit coupling a gap in r²SCAN+U is usually too narrow, unless the bands are inverted, so it needn't be nearer the real one than the gap without."], "caution": "Some of these results are doubtful; see the notes after them.", "values": {"magnetic_order": "ferromagnetic", "kind_of_order_is_decided_in_this_method": false, "net_moment_μB_per_formula_unit": 6.0, "magnetisation_T": 0.2, "site_moments_μB": {"Pu": 5.61}, "with_spin_orbit": {"sizes_of_spin_moments_μB": {"Pu": 5.44}, "net_spin_moment_μB_per_formula_unit": 5.86}, "without_it_on_the_same_k_points": {"sizes_of_spin_moments_μB": {"Pu": 5.61}, "net_spin_moment_μB_per_formula_unit": 6.0}, "list_of_orders": [{"order": "parallel spins", "energy_meV_per_magnetic_atom": 0}, {"order": "spins opposed in none of the Pu–Pu pairs at 4.67 Å, none at 7.98 Å and all at 10.30 Å", "energy_meV_per_magnetic_atom": 0.1}, {"order": "spins opposed in none of the Pu–Pu pairs at 4.67 Å, half at 7.98 Å and none at 10.30 Å", "energy_meV_per_magnetic_atom": 0.2}, {"order": "spins opposed in none of the Pu–Pu pairs at 4.67 Å, all at 7.98 Å and none at 10.30 Å", "energy_meV_per_magnetic_atom": 0.3}, {"order": "spins opposed in all of the Pu–Pu pairs at 4.67 Å, half at 7.98 Å and half at 10.30 Å", "energy_meV_per_magnetic_atom": 11.7}]}, "structure": {"cell": {"a": 4.674, "b": 20.053, "c": 14.892}, "sites": [["Cs", "4a", 0, 0.109, 0], ["Cs", "4a", 0, 0.132, 0.3948], ["Na", "4a", 0, 0.489, 0.2207], ["Pu", "4a", 0, 0.2089, 0.6852], ["Br", "4a", 0, 0.0605, 0.6391], ["Br", "4a", 0, 0.2844, 0.0514], ["Br", "4a", 0, 0.3064, 0.3176], ["Br", "4a", 0, 0.3611, 0.6936], ["Br", "4a", 0, 0.4987, 0.9056]], "relaxed_in": "r²SCAN+U (U = 1 eV on Pu)", "starting_structure": "a calculated one from the Alexandria database"}, "ground_state": {"method": "r²SCAN+U", "program": "dft", "energy_above_hull_meV_per_atom": 17}, "notes_on_the_results": {"notes": ["By their coarse meshes of k-points, the list's energies can be several meV off.", "The crystal's relaxation moved far from the starting structure.", "The lowest calculated mixture of competing phases rests on the fitted energy of Pu, with which that metal's compounds can be off by 1 eV for each of its atoms. Alloys and other metal-rich compounds of Pu are left out in r²SCAN+U, and one of them might lower the mixture.", "The magnetic order is undecided, since the lowest states are too close to rank with confidence. One of them has opposed spins and no net moment, and the values are for another.", "This is the lowest state found from eight collinear starts. The list's distances and energies, per Pu, are from rougher runs with fewer k-points, on the structure relaxed from parallel spins. The gap depends on the order: in r²SCAN+U and on the same k-points, another state, with opposed spins and no net moment, has a gap that is 0.05 eV wider. The list leaves out further states, from +0.3 up.", "The electrons with a U may settle in several states, and this is the lowest that a search found in this cell."]}}